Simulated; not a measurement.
{"formula": "CaGe2O5", "space_group": "Pbam", "property": "point defect", "of": {"defect": "Ge vacancy", "site": ["Ge", "4e", 0, 0, 0.2466]}, "method": {"name": "r²SCAN supercell at one k-point, searched from several starting structures in PBEsol, corrected for its size, and set against HSE06's band edges", "program": "VASP 6.6.1, with our DFT code for the band edges and the permittivity, and pydefect 0.10.1 for the correction", "known_error": "This sort of defect wasn't checked systematically, but donors' levels deeper than 0.1 eV were 0.4 eV from measured ones on average, and anion vacancies' 0.6 eV; formation energies were 0.5 eV off for Schottky and Frenkel pairs, nearly all in halides, and a like calculation of neutral oxygen vacancies was 0.8 eV off."}, "notes": ["Each charge's spin was chosen at a k-point that splits degenerate levels, and in PBEsol unless another came close there, so a higher one may be the true one. Only the nearest neighbours are listed, so longer bonds may be left out.", "The remaining notes are on the crystal's structure and ground state.", "The measured crystal that matches it was made under high pressure, and may be only metastable at normal pressure.", "The gap in r²SCAN is typically 20 to 30% too narrow, by our tests."], "caution": "Some of these results are doubtful; see the notes after them.", "structure": {"cell": {"a": 7.314, "b": 8.294, "c": 5.722}, "sites": [["Ca", "4g", 0.1352, 0.3337, 0], ["Ge", "4e", 0, 0, 0.2466], ["Ge", "4h", 0.1086, 0.6458, 0.5], ["O", "4f", 0, 0.5, 0.2918], ["O", "4g", 0.1573, 0.0552, 0], ["O", "4h", 0.1567, 0.0719, 0.5], ["O", "8i", 0.1057, 0.7926, 0.2602]], "relaxed_in": "r²SCAN", "starting_structure": "a measured one from the Crystallography Open Database"}, "values": {"stable_charges": null, "transition_levels": null, "formation_energy_with_fermi_level_at_valence_band_top_eV": null, "formation_energy_with_fermi_level_in_mid_gap_eV": null}, "ground_state": {"method": "r²SCAN", "program": "our DFT code", "energy_above_hull_meV_per_atom": 0, "magnetic_order": "none"}, "notes_on_the_results": {"notes": ["Charges from +4 to −4 were calculated, in a supercell of 128 atoms whose images lie 11.4 Å apart. There, at one mean-value k-point, away from Γ, VASP relaxed 80 defect structures with PBEsol, and then, with r²SCAN, the best at each charge that the defect held. A relaxation stops, often at its first step in the second functional, once it is predicted to gain under 4 meV more in the first or 8 meV in the second, and that gain is counted. One that runs out of steps may have up to 50 meV left. The size correction (after Kumagai and Oba) uses a static permittivity of 9.2 to 10.8 by axis. Of two sites it is on the one that is lowest at a charge of −4, by 1.03 eV in PBEsol. Its other charges were started only there, and on another site its levels may differ.", "The band edges are HSE06's, by our DFT code, 4.9 eV apart. Aligned by the mean electrostatic potential, HSE06's valence-band top lies 0.79 eV below r²SCAN's, and its conduction-band bottom 0.33 eV above r²SCAN's, whose gap is 3.76 eV with the supercell's settings. Unless it is said below, a deep level stays put while those edges move, so its depth changes by that edge's shift.", "The defect's levels aren't settled, since at a charge of −2 a run didn't finish or didn't settle.", "The study goes on without counting those runs of the defect, so none of the numbers below is settled. As the Fermi level rises through the gap, the defect's charge goes from +3 to +2, then +1, then 0, then −1, then −2, then −3, then −4. (+3/+2) lies 0.46 eV above the valence-band top and 4.41 eV below the conduction-band bottom. (+2/+1) lies 0.57 eV above the valence-band top and 4.31 eV below the conduction-band bottom. (+1/0) lies 1.94 eV above the valence-band top and 2.94 eV below the conduction-band bottom. (0/−1) lies 2.18 eV above the valence-band top and 2.70 eV below the conduction-band bottom. (−1/−2) lies 2.64 eV above the valence-band top and 2.24 eV below the conduction-band bottom. (−2/−3) lies 2.92 eV above the valence-band top and 1.96 eV below the conduction-band bottom. (−3/−4) lies 3.62 eV above the valence-band top and 1.26 eV below the conduction-band bottom.", "At a charge of −4, its 6 nearest O (at first 1.88 to 1.94 Å away) move by 0.2 to 0.4 Å outwards. At a charge of −3, with one unpaired electron and 85% of the atoms' spin on two O, its 6 nearest O (at first 1.88 to 1.94 Å away) move about 0.2 Å outwards. At a charge of −2, with two unpaired electrons and 83% of the atoms' spin on four O, its 6 nearest O (at first 1.88 to 1.94 Å away) move about 0.2 Å outwards. At a charge of −1, with three unpaired electrons and 84% of the atoms' spin on four O, its 6 nearest O (at first 1.88 to 1.94 Å away) move about 0.15 Å outwards. At a charge of 0, one O atom nearby moves 1.6 Å, into the empty site, and then has 2 O at 1.47 Å.", "Formation energy, not settled: 6.62 eV with the Fermi level in mid-gap (3.92 eV at the valence-band top and −1.27 eV at the conduction-band bottom), under the conditions of growth that favour the defect most, with a chemical potential, counted from the element at 0 K, of −3.40 eV for Ge, in equilibrium with O₂ gas at 1000 K and 1 bar and solid CaGeO₃ from the Materials Project. Under the conditions that favour it least, it costs 3.40 eV more. Where the energy is below zero, the defect would form until it had moved the Fermi level.", "At a charge of −2 the defect can capture a hole from the valence-band top, which frees 2.64 eV. Its luminescence isn't settled, since its levels aren't, so these numbers are only for information. The atoms then move, by 1.6 amu^½ Å in mass-weighted distance, and give 0.67 eV to phonons, so the emission peaks at 1.97 eV. Of that relaxation, 0.30 eV is the correction for the cell's size, mostly for the ions' polarisation beyond it. The motion and its forces are only those within the cell. By the forces that set off that motion, the phonons' mean energy is 57 meV, and so the Huang–Rhys factor is 12. That makes the band 0.46 eV wide at half its height in the cold, and 0.51 eV at 300 K. The two states' parabolas cross 1.4 eV up, which is the classical barrier to capture without light. Any error in HSE06's gap passes into these energies.", "At a charge of −2 at least one starting structure didn't settle, or rearranged the whole cell, and is left out. At a charge of −2 or above, the vacancy's holes can bond the anions around it in many ways. So further starting structures brought those anions together, or moved one towards the empty site. The most promising new structures, if any, were also relaxed in r²SCAN, and count where it finds them clearly lower. A still lower one isn't ruled out."]}, "run_times": {"this_property": ["Our DFT code, r²SCAN single point (32 atoms, 24 k-points): 15 s on 4 vCPUs (AMD EPYC).", "Our DFT code, HSE06 single point with band energies (32 atoms, 16 k-points, bands at 1 k-point): 75 s on 16 vCPUs (AMD EPYC).", "Our DFT code, r²SCAN single point with band energies (32 atoms, 60 k-points, bands at 4 k-points): 20 s on 4 vCPUs (AMD EPYC).", "Our DFT code, r²SCAN DFPT Γ-point phonons, permittivity and Born charges with their ground state (32 atoms, 24 k-points, further k-points of its own for the field's response): 90 s on 16 vCPUs (AMD EPYC).", "pydefect, finite-size charge corrections, 74 runs: 2 to 5 s each on 4 vCPUs, summing to 3.2 min.", "Its runs, timed or not, include those on the perfect crystal, and any on an element, but not those behind its hull of competing phases."]}}